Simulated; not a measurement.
{"material": "monolayer SnS₂ on Ru(0001)", "family": "contacts to monolayer semiconductors", "design": {"channel": "SnS2", "contact": "Ru", "face": null}, "system": "monolayer SnS₂ on Ru(0001)", "channel": "SnS₂", "contact": "Ru", "contact_structure": "hcp", "contact_face": "(0001)", "method": "One unstrained sheet on a slab of the contact, relaxed in r²SCAN+rVV10 by our DFT code, with 0.1 eV of Gaussian smearing, from a structure that the learned potential PET-MAD had chosen and relaxed. The free sheet's HSE06 band edges, with spin–orbit shifts from r²SCAN in VASP, are placed by the electrostatic potential at the sheet's innermost atoms. The values are the cells' weighted mean.", "check_against_measurements": {"summary": "Against published spectra of 18 monolayers on clean conductors (such as those of Bruix et al.), hole barriers were 0.20 eV off (root mean square, and 0.64 at worst), and the change from one channel to another 0.13 eV off, while three monolayer transistors' electron barriers (Xing et al. and Liu et al.) were 0.16 to 0.63 eV under the calculated ones. The change from one contact to another is much less sure: in those spectra it was 0.23 eV off, no better than predicting no change (0.20), and in devices, mostly of thicker flakes that were calculated as one sheet, it was 0.34 eV off against 0.42, a gain that rests on one laboratory's series, with only 5 of 14 large calculated changes measured at half their size or more. One more measured contact gave no result, as its relaxation didn't settle. A later comparison, with one spectrum each of MoSSe, WSSe, PtTe₂, phosphorene, arsenene and PbI₂ (such as that of Sakano et al.), was worse: their hole barriers were 0.38 eV off (0.73 for phosphorene), and a change of channel 0.41 eV, against 0.73 for predicting none. Beyond those, only the dichalcogenides of Mo and W, PtSe₂, InSe and GaSe were compared. The other properties, the metallic compounds and most of the other contacts weren't.", "properties": {"electron barrier": {"bar": "missed, with an error of 0.23 eV in a change of contact in spectra, against 0.20 for predicting no change, though it met the bar in devices and, over all the spectra, for a change of channel", "least_change_taken_as_resolved": "0.45 eV"}, "hole barrier": {"bar": "missed, with an error of 0.23 eV in a change of contact in spectra, against 0.20 for predicting no change, though it met the bar in devices and, over all the spectra, for a change of channel", "least_change_taken_as_resolved": "0.45 eV"}}, "failed": {"a barrier's change between two contacts, against spectra": "an error in a change of 0.23 eV, against a bar of 0.40 and 0.20 for predicting no change, though it beat that against devices"}}, "limits": "This is an ideal, clean and static contact to an undoped sheet, unlike a metal that is evaporated straight onto one. The free sheet's edges are moved rigidly, which leaves out the contact's screening of the gap and the mixing of their states. Barriers read from transistors can be far lower. Only pure Fe, Co and Ni have spin, and no charge density wave is looked for, though a contact's free top layer can relax into one. The sheet can shift one thin slab's work function by up to about 0.3 eV.", "caution": "Some of these results are doubtful; see the notes after them.", "definitions": "The electron barrier is the sheet's conduction edge less the Fermi level, and the hole barrier the Fermi level less its valence edge. The spacing is between the two facing planes of atoms. The work of separation parts the two without letting either relax.", "free_sheet": {"structure": "1T", "lattice_A": [3.655, 3.655], "ionisation_energy_eV": 7.399, "electron_affinity_eV": 4.935}, "values": {"electron_barrier_eV": 0.891, "hole_barrier_eV": 1.573, "work_function_of_slab_underside_eV": 5.14, "vacuum_level_change_on_adding_sheet_eV": 0.745, "rigid_work_of_separation_J_per_m2": 6.152, "spacing_between_outer_planes_A": 1.789}, "cells": [{"contact_thickness": "5 planes", "contact_strains": [-0.0053, -0.0053], "area_A2": 80.99, "weight": 0.5, "values": {"electron_barrier_eV": 0.899, "hole_barrier_eV": 1.564, "work_function_of_slab_underside_eV": 5.127, "vacuum_level_change_on_adding_sheet_eV": 0.768, "rigid_work_of_separation_J_per_m2": 6.309, "spacing_between_outer_planes_A": 1.785}, "largest_force_eV_per_A": 0.017, "structure_from_learned_potential": {"cell_A": [[-1.828, 9.496, 0.0], [-7.31, -6.331, 0.0], [0.0, 0.0, 28.452]], "symbols": ["Sn", "S", "S", "Sn", "S", "S", "Sn", "S", "S", "Sn", "S", "S", "Sn", "S", "S", "Sn", "S", "S", "Sn", "S", "S", "Ru", "Ru", "Ru", "Ru", "Ru", "Ru", "Ru", "Ru", "Ru", "Ru", "Ru", "Ru", "Ru", "Ru", "Ru", "Ru", "Ru", "Ru", "Ru", "Ru", "Ru", "Ru", "Ru", "Ru", "Ru", "Ru", "Ru", "Ru", "Ru", "Ru", "Ru", "Ru", "Ru", "Ru", "Ru", "Ru", "Ru", "Ru", "Ru", "Ru", "Ru", "Ru", "Ru", "Ru", "Ru", "Ru", "Ru", "Ru", "Ru", "Ru", "Ru", "Ru", "Ru", "Ru", "Ru", "Ru", "Ru", "Ru", "Ru", "Ru", "Ru", "Ru", "Ru", "Ru", "Ru"], "positions_A": [[-6.331, -3.788, 19.73], [-6.244, -1.873, 21.452], [-4.319, -3.211, 17.259], [-8.153, -0.822, 20.163], [-8.203, 1.366, 21.442], [-6.498, -0.047, 17.229], [-4.556, -0.882, 19.59], [-4.482, 1.257, 20.978], [-2.673, 0.241, 17.765], [-6.496, 2.246, 19.726], [-6.332, 4.456, 21.016], [-4.833, 3.398, 17.263], [-0.771, -0.838, 19.586], [-0.891, 1.298, 20.977], [1.143, 0.541, 17.26], [-2.698, 2.42, 19.568], [-2.718, 4.378, 21.437], [-1.009, 3.701, 17.23], [-4.333, 5.423, 19.734], [-4.478, 7.66, 20.994], [-2.33, 6.572, 17.228], [0.012, 0.016, 15.386], [-1.125, 2.421, 15.396], [-2.667, 0.244, 15.54], [-4.206, -1.966, 15.386], [-5.761, -4.134, 15.64], [-2.274, 4.863, 15.618], [-3.815, 2.68, 15.388], [-5.326, 0.49, 15.396], [-6.868, -1.725, 15.62], [-3.384, 7.315, 15.396], [-4.916, 5.108, 15.644], [-6.473, 2.922, 15.645], [-8.004, 0.756, 15.618], [-1.406, -0.649, 13.372], [-2.53, 1.786, 13.372], [-4.077, -0.406, 13.372], [-5.623, -2.597, 13.372], [-7.17, -4.789, 13.372], [-3.655, 4.221, 13.372], [-5.202, 2.029, 13.372], [-6.748, -0.162, 13.372], [-0.984, 3.977, 13.372], [-4.78, 6.656, 13.372], [-6.326, 4.464, 13.372], [-7.873, 2.273, 13.372], [-2.109, 6.412, 13.372], [0.0, 0.0, 11.228], [-1.125, 2.435, 11.228], [-2.671, 0.244, 11.228], [-4.218, -1.948, 11.228], [-5.764, -4.14, 11.228], [-2.249, 4.87, 11.228], [-3.796, 2.678, 11.228], [-5.342, 0.487, 11.228], [-6.889, -1.704, 11.228], [-3.374, 7.305, 11.228], [-4.92, 5.114, 11.228], [-6.467, 2.922, 11.228], [-8.013, 0.73, 11.228], [-1.406, -0.649, 9.063], [-2.53, 1.786, 9.063], [-4.077, -0.406, 9.063], [-5.623, -2.597, 9.063], [-7.17, -4.789, 9.063], [-3.655, 4.221, 9.063], [-5.202, 2.029, 9.063], [-6.748, -0.162, 9.063], [-0.984, 3.977, 9.063], [-4.78, 6.656, 9.063], [-6.326, 4.464, 9.063], [-7.873, 2.273, 9.063], [-2.109, 6.412, 9.063], [0.0, 0.0, 7.0], [-1.125, 2.435, 7.0], [-2.671, 0.244, 7.0], [-4.218, -1.948, 7.0], [-5.764, -4.14, 7.0], [-2.249, 4.87, 7.0], [-3.796, 2.678, 7.0], [-5.342, 0.487, 7.0], [-6.889, -1.704, 7.0], [-3.374, 7.305, 7.0], [-4.92, 5.114, 7.0], [-6.467, 2.922, 7.0], [-8.013, 0.73, 7.0]]}, "structure_after_dft": {"cell_A": [[-1.828, 9.496, 0.0], [-7.31, -6.331, 0.0], [0.0, 0.0, 28.452]], "symbols": ["Sn", "S", "S", "Sn", "S", "S", "Sn", "S", "S", "Sn", "S", "S", "Sn", "S", "S", "Sn", "S", "S", "Sn", "S", "S", "Ru", "Ru", "Ru", "Ru", "Ru", "Ru", "Ru", "Ru", "Ru", "Ru", "Ru", "Ru", "Ru", "Ru", "Ru", "Ru", "Ru", "Ru", "Ru", "Ru", "Ru", "Ru", "Ru", "Ru", "Ru", "Ru", "Ru", "Ru", "Ru", "Ru", "Ru", "Ru", "Ru", "Ru", "Ru", "Ru", "Ru", "Ru", "Ru", "Ru", "Ru", "Ru", "Ru", "Ru", "Ru", "Ru", "Ru", "Ru", "Ru", "Ru", "Ru", "Ru", "Ru", "Ru", "Ru", "Ru", "Ru", "Ru", "Ru", "Ru", "Ru", "Ru", "Ru", "Ru", "Ru"], "positions_A": [[-6.336, -3.825, 19.908], [-6.26, -1.863, 21.575], [-4.312, -3.215, 17.194], [-8.154, -0.812, 20.255], [-8.19, 1.354, 21.574], [-6.502, -0.085, 17.145], [-4.572, -0.866, 19.785], [-4.464, 1.271, 21.191], [-2.671, 0.244, 17.706], [-6.453, 2.27, 19.908], [-6.327, 4.464, 21.238], [-4.846, 3.395, 17.194], [-0.76, -0.848, 19.785], [-0.885, 1.282, 21.191], [1.145, 0.552, 17.194], [-2.682, 2.444, 19.785], [-2.701, 4.405, 21.574], [-1.04, 3.726, 17.145], [-4.363, 5.451, 19.908], [-4.492, 7.673, 21.191], [-2.298, 6.586, 17.145], [0.015, 0.019, 15.334], [-1.138, 2.409, 15.358], [-2.671, 0.244, 15.495], [-4.209, -1.97, 15.334], [-5.768, -4.124, 15.598], [-2.289, 4.88, 15.543], [-3.819, 2.682, 15.334], [-5.313, 0.489, 15.358], [-6.877, -1.744, 15.543], [-3.39, 7.329, 15.358], [-4.905, 5.109, 15.598], [-6.478, 2.911, 15.598], [-7.985, 0.76, 15.543], [-1.406, -0.649, 13.317], [-2.53, 1.786, 13.317], [-4.077, -0.406, 13.317], [-5.623, -2.597, 13.317], [-7.17, -4.789, 13.317], [-3.655, 4.221, 13.317], [-5.202, 2.029, 13.317], [-6.748, -0.162, 13.317], [-0.984, 3.977, 13.317], [-4.78, 6.656, 13.317], [-6.326, 4.464, 13.317], [-7.873, 2.273, 13.317], [-2.109, 6.412, 13.317], [0.0, 0.0, 11.185], [-1.125, 2.435, 11.185], [-2.671, 0.244, 11.185], [-4.218, -1.948, 11.185], [-5.764, -4.14, 11.185], [-2.249, 4.87, 11.185], [-3.796, 2.678, 11.185], [-5.342, 0.487, 11.185], [-6.889, -1.704, 11.185], [-3.374, 7.305, 11.185], [-4.92, 5.114, 11.185], [-6.467, 2.922, 11.185], [-8.013, 0.73, 11.185], [-1.406, -0.649, 9.043], [-2.53, 1.786, 9.043], [-4.077, -0.406, 9.043], [-5.623, -2.597, 9.043], [-7.17, -4.789, 9.043], [-3.655, 4.221, 9.043], [-5.202, 2.029, 9.043], [-6.748, -0.162, 9.043], [-0.984, 3.977, 9.043], [-4.78, 6.656, 9.043], [-6.326, 4.464, 9.043], [-7.873, 2.273, 9.043], [-2.109, 6.412, 9.043], [0.0, 0.0, 6.995], [-1.125, 2.435, 6.995], [-2.671, 0.244, 6.995], [-4.218, -1.948, 6.995], [-5.764, -4.14, 6.995], [-2.249, 4.87, 6.995], [-3.796, 2.678, 6.995], [-5.342, 0.487, 6.995], [-6.889, -1.704, 6.995], [-3.374, 7.305, 6.995], [-4.92, 5.114, 6.995], [-6.467, 2.922, 6.995], [-8.013, 0.73, 6.995]]}}, {"contact_thickness": "6 planes", "contact_strains": [-0.0053, -0.0053], "area_A2": 80.99, "weight": 0.5, "values": {"electron_barrier_eV": 0.882, "hole_barrier_eV": 1.581, "work_function_of_slab_underside_eV": 5.154, "vacuum_level_change_on_adding_sheet_eV": 0.723, "rigid_work_of_separation_J_per_m2": 5.994, "spacing_between_outer_planes_A": 1.794}, "largest_force_eV_per_A": 0.017, "structure_from_learned_potential": {"cell_A": [[-1.828, 9.496, 0.0], [-7.31, -6.331, 0.0], [0.0, 0.0, 30.595]], "symbols": ["Sn", "S", "S", "Sn", "S", "S", "Sn", "S", "S", "Sn", "S", "S", "Sn", "S", "S", "Sn", "S", "S", "Sn", "S", "S", "Ru", "Ru", "Ru", "Ru", "Ru", "Ru", "Ru", "Ru", "Ru", "Ru", "Ru", "Ru", "Ru", "Ru", "Ru", "Ru", "Ru", "Ru", "Ru", "Ru", "Ru", "Ru", "Ru", "Ru", "Ru", "Ru", "Ru", "Ru", "Ru", "Ru", "Ru", "Ru", "Ru", "Ru", "Ru", "Ru", "Ru", "Ru", "Ru", "Ru", "Ru", "Ru", "Ru", "Ru", "Ru", "Ru", "Ru", "Ru", "Ru", "Ru", "Ru", "Ru", "Ru", "Ru", "Ru", "Ru", "Ru", "Ru", "Ru", "Ru", "Ru", "Ru", "Ru", "Ru", "Ru", "Ru", "Ru", "Ru", "Ru", "Ru", "Ru", "Ru", "Ru", "Ru", "Ru", "Ru", "Ru", "Ru"], "positions_A": [[-14.128, 0.382, 21.728], [-14.245, 2.513, 23.128], [-12.212, 1.758, 19.403], [-16.052, 3.643, 21.726], [-16.074, 5.601, 23.595], [-14.363, 4.918, 19.372], [-12.376, 3.757, 21.876], [-12.284, 5.676, 23.59], [-10.364, 4.338, 19.403], [-14.202, 6.724, 22.31], [-14.246, 8.916, 23.579], [-12.545, 7.502, 19.372], [-8.546, 3.471, 21.878], [-8.698, 5.711, 23.13], [-6.546, 4.625, 19.371], [-10.6, 6.668, 21.723], [-10.529, 8.801, 23.123], [-8.718, 7.792, 19.908], [-12.537, 9.796, 21.866], [-12.374, 12.004, 23.16], [-10.879, 10.946, 19.405], [0.005, -0.006, 17.786], [-1.113, 2.416, 17.529], [-2.668, 0.249, 17.782], [-4.205, -1.932, 17.529], [-5.774, -4.13, 17.539], [-2.234, 4.873, 17.539], [-3.776, 2.658, 17.762], [-5.343, 0.473, 17.539], [-6.884, -1.704, 17.683], [-3.38, 7.306, 17.787], [-4.911, 5.139, 17.76], [-6.491, 2.916, 17.76], [-8.033, 0.732, 17.53], [-1.406, -0.649, 15.516], [-2.53, 1.786, 15.516], [-4.077, -0.406, 15.516], [-5.623, -2.597, 15.516], [-7.17, -4.789, 15.516], [-3.655, 4.221, 15.516], [-5.202, 2.029, 15.516], [-6.748, -0.162, 15.516], [-0.984, 3.977, 15.516], [-4.78, 6.656, 15.516], [-6.326, 4.464, 15.516], [-7.873, 2.273, 15.516], [-2.109, 6.412, 15.516], [0.0, 0.0, 13.365], [-1.125, 2.435, 13.365], [-2.671, 0.244, 13.365], [-4.218, -1.948, 13.365], [-5.764, -4.14, 13.365], [-2.249, 4.87, 13.365], [-3.796, 2.678, 13.365], [-5.342, 0.487, 13.365], [-6.889, -1.704, 13.365], [-3.374, 7.305, 13.365], [-4.92, 5.114, 13.365], [-6.467, 2.922, 13.365], [-8.013, 0.73, 13.365], [-1.406, -0.649, 11.23], [-2.53, 1.786, 11.23], [-4.077, -0.406, 11.23], [-5.623, -2.597, 11.23], [-7.17, -4.789, 11.23], [-3.655, 4.221, 11.23], [-5.202, 2.029, 11.23], [-6.748, -0.162, 11.23], [-0.984, 3.977, 11.23], [-4.78, 6.656, 11.23], [-6.326, 4.464, 11.23], [-7.873, 2.273, 11.23], [-2.109, 6.412, 11.23], [0.0, 0.0, 9.063], [-1.125, 2.435, 9.063], [-2.671, 0.244, 9.063], [-4.218, -1.948, 9.063], [-5.764, -4.14, 9.063], [-2.249, 4.87, 9.063], [-3.796, 2.678, 9.063], [-5.342, 0.487, 9.063], [-6.889, -1.704, 9.063], [-3.374, 7.305, 9.063], [-4.92, 5.114, 9.063], [-6.467, 2.922, 9.063], [-8.013, 0.73, 9.063], [-1.406, -0.649, 7.0], [-2.53, 1.786, 7.0], [-4.077, -0.406, 7.0], [-5.623, -2.597, 7.0], [-7.17, -4.789, 7.0], [-3.655, 4.221, 7.0], [-5.202, 2.029, 7.0], [-6.748, -0.162, 7.0], [-0.984, 3.977, 7.0], [-4.78, 6.656, 7.0], [-6.326, 4.464, 7.0], [-7.873, 2.273, 7.0], [-2.109, 6.412, 7.0]]}, "structure_after_dft": {"cell_A": [[-1.828, 9.496, 0.0], [-7.31, -6.331, 0.0], [0.0, 0.0, 30.595]], "symbols": ["Sn", "S", "S", "Sn", "S", "S", "Sn", "S", "S", "Sn", "S", "S", "Sn", "S", "S", "Sn", "S", "S", "Sn", "S", "S", "Ru", "Ru", "Ru", "Ru", "Ru", "Ru", "Ru", "Ru", "Ru", "Ru", "Ru", "Ru", "Ru", "Ru", "Ru", "Ru", "Ru", "Ru", "Ru", "Ru", "Ru", "Ru", "Ru", "Ru", "Ru", "Ru", "Ru", "Ru", "Ru", "Ru", "Ru", "Ru", "Ru", "Ru", "Ru", "Ru", "Ru", "Ru", "Ru", "Ru", "Ru", "Ru", "Ru", "Ru", "Ru", "Ru", "Ru", "Ru", "Ru", "Ru", "Ru", "Ru", "Ru", "Ru", "Ru", "Ru", "Ru", "Ru", "Ru", "Ru", "Ru", "Ru", "Ru", "Ru", "Ru", "Ru", "Ru", "Ru", "Ru", "Ru", "Ru", "Ru", "Ru", "Ru", "Ru", "Ru", "Ru", "Ru"], "positions_A": [[-14.124, 0.377, 21.793], [-14.25, 2.495, 23.213], [-12.209, 1.763, 19.356], [-16.043, 3.649, 21.793], [-16.052, 5.603, 23.631], [-14.379, 4.938, 19.319], [-12.379, 3.735, 21.972], [-12.296, 5.696, 23.632], [-10.364, 4.335, 19.355], [-14.2, 6.734, 22.338], [-14.254, 8.903, 23.63], [-12.552, 7.48, 19.319], [-8.571, 3.492, 21.97], [-8.709, 5.731, 23.213], [-6.529, 4.626, 19.319], [-10.608, 6.681, 21.794], [-10.505, 8.812, 23.213], [-8.718, 7.791, 19.868], [-12.514, 9.812, 21.97], [-12.373, 12.01, 23.289], [-10.887, 10.947, 19.356], [0.018, -0.001, 17.753], [-1.115, 2.414, 17.492], [-2.679, 0.26, 17.753], [-4.204, -1.929, 17.492], [-5.773, -4.116, 17.52], [-2.224, 4.866, 17.52], [-3.774, 2.641, 17.714], [-5.358, 0.467, 17.52], [-6.889, -1.704, 17.612], [-3.384, 7.29, 17.753], [-4.899, 5.151, 17.714], [-6.51, 2.921, 17.714], [-8.036, 0.732, 17.492], [-1.406, -0.649, 15.481], [-2.53, 1.786, 15.481], [-4.077, -0.406, 15.481], [-5.623, -2.597, 15.481], [-7.17, -4.789, 15.481], [-3.655, 4.221, 15.481], [-5.202, 2.029, 15.481], [-6.748, -0.162, 15.481], [-0.984, 3.977, 15.481], [-4.78, 6.656, 15.481], [-6.326, 4.464, 15.481], [-7.873, 2.273, 15.481], [-2.109, 6.412, 15.481], [0.0, 0.0, 13.358], [-1.125, 2.435, 13.358], [-2.671, 0.244, 13.358], [-4.218, -1.948, 13.358], [-5.764, -4.14, 13.358], [-2.249, 4.87, 13.358], [-3.796, 2.678, 13.358], [-5.342, 0.487, 13.358], [-6.889, -1.704, 13.358], [-3.374, 7.305, 13.358], [-4.92, 5.114, 13.358], [-6.467, 2.922, 13.358], [-8.013, 0.73, 13.358], [-1.406, -0.649, 11.207], [-2.53, 1.786, 11.207], [-4.077, -0.406, 11.207], [-5.623, -2.597, 11.207], [-7.17, -4.789, 11.207], [-3.655, 4.221, 11.207], [-5.202, 2.029, 11.207], [-6.748, -0.162, 11.207], [-0.984, 3.977, 11.207], [-4.78, 6.656, 11.207], [-6.326, 4.464, 11.207], [-7.873, 2.273, 11.207], [-2.109, 6.412, 11.207], [0.0, 0.0, 9.071], [-1.125, 2.435, 9.071], [-2.671, 0.244, 9.071], [-4.218, -1.948, 9.071], [-5.764, -4.14, 9.071], [-2.249, 4.87, 9.071], [-3.796, 2.678, 9.071], [-5.342, 0.487, 9.071], [-6.889, -1.704, 9.071], [-3.374, 7.305, 9.071], [-4.92, 5.114, 9.071], [-6.467, 2.922, 9.071], [-8.013, 0.73, 9.071], [-1.406, -0.649, 7.025], [-2.53, 1.786, 7.025], [-4.077, -0.406, 7.025], [-5.623, -2.597, 7.025], [-7.17, -4.789, 7.025], [-3.655, 4.221, 7.025], [-5.202, 2.029, 7.025], [-6.748, -0.162, 7.025], [-0.984, 3.977, 7.025], [-4.78, 6.656, 7.025], [-6.326, 4.464, 7.025], [-7.873, 2.273, 7.025], [-2.109, 6.412, 7.025]]}}], "notes_on_the_results": {"notes": ["in the first cell, the atoms of the sheet's lowest plane lie from 1.68 to 2.24 Å over the contact's top plane, and the barriers are means over places that differ by up to 0.20 eV", "in the second cell, the atoms of the sheet's lowest plane lie from 1.70 to 2.25 Å over the contact's top plane, and the barriers are means over places that differ by up to 0.21 eV", "a bond in the sheet has changed by over 10%, so the barriers only say where the free sheet's edges would lie"]}, "run_times": ["starting structure from the learned potential PET-MAD, 2 runs (86 to 99 atoms): 135 to 144 s each on 16 vCPUs (AMD EPYC).", "r²SCAN+rVV10 relaxation in our DFT code (86 atoms): 925 s on 16 vCPUs (Intel Xeon).", "r²SCAN+rVV10 single point in our DFT code, 2 runs (86 to 99 atoms): 170 to 212 s each on 60 vCPUs (AMD EPYC).", "r²SCAN+rVV10 single points on the whole and its two parts in our DFT code (86 atoms): 253 s on 16 vCPUs (AMD EPYC).", "r²SCAN+rVV10 relaxation in our DFT code (99 atoms): 145 s on 60 vCPUs (AMD EPYC).", "r²SCAN+rVV10 single points on the whole and its two parts in our DFT code (99 atoms): 204 s on 60 vCPUs (AMD EPYC)."]}